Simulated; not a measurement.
{"film": "amorphous sp²-bonded BN", "guest": "Ta", "charge": "+1", "method": "Plane-wave PAW DFT in our DFT code, at Γ, in fixed periodic cells with one added atom of the guest. Many starts were proposed by a learned potential, and r²SCAN found every structure here, with a cutoff of 330 eV, coarse grids and a held total spin. Energies are single points at those structures, with a free spin and the program's search for lower electronic states, in r²SCAN, r²SCAN+rVV10 and PBEsol at 570 eV, and in HSE06 and DD-PBE0 at 510 eV. (The cutoffs are smooth, and the program's warnings quote their upper ends, 10% higher.) Another method may prefer another site, spin or path than r²SCAN's. DD-PBE0 is PBE0 with 1/ε∞ of exact exchange, here 0.27. A full shell with a wide gap was tested for a magnetic state only in r²SCAN. There is no spin–orbit coupling, and no thermal or zero-point term. A cell's highest filled and lowest empty Kohn–Sham levels are given where they lie at the guest, shifted for its images, which can put them outside the gap.", "cells": "The film is modelled by 5 periodic cells, with no surface, which were chosen from 12 for a low energy and a wide gap. Each was built from chosen groups, with no dangling bond, by Wooten, Winer and Weaire's bond switching on our own rough springs, at a chosen 2.1 g/cm³, so its chemistry is assumed, and a deposited film has more defects. The learned potential PET-MAD-S 1.6 then relaxed each, with or without a brief anneal, and kept whichever of 20 or more local disturbances lowered it, and r²SCAN+rVV10 relaxed it to zero stress. This record uses 3 of them.", "check_against_measurements": "This film and charge haven't been checked. In the method's main check, which it missed, singly charged ions' barriers in SiO₂ and As₂Se₃ were about a quarter too low. Six looser comparisons were from 56% too low to 31% too high, and four disputed or doubtful measurements were missed by factors of 2 to 9.", "known_errors": "Cells' barriers scatter by a median 21% of their mean. A missed chain leaves a barrier too high, and a missed site too low. Searched twice as hard from another seed, 11 barriers under 2.8 eV moved by a mean of 7% (37% at worst). Higher ones are usually too high: 11 moved by a mean of 12% (39% at worst), mostly downwards. The RPA, at r²SCAN's structures, differed from 113 full shells' barriers by a mean of 4%, and VASP's r²SCAN from 14 barriers by 1%. In cells four times as large, 9 barriers at charge +1 moved by a mean of 1.4%, and 3 other saddles weren't found again. Real films have rarer and deeper traps, and other defects, than a few small cells do.", "film_alone": {"atoms_in_a_cell": {"B": 66, "N": 66}, "density_g_per_cm3": 2.14, "r²SCAN_permittivity_at_Γ_as_a_median_of_three_cells": {"static": 5.74, "optical": 3.69}, "gap_at_Γ_eV": {"r²SCAN": 2.53, "r²SCAN+rVV10": 2.5, "PBEsol": 1.99, "HSE06": 3.39, "DD-PBE0": 4.33}, "flaws_summed_over_these_cells": {"B with 4 bonds": 2}}, "definitions": "A cell's barrier is the highest top on the lowest chain of hops found that takes the guest from its lowest site to a site at least 10 Å away, and counts from the lowest site. The search, in r²SCAN, pulled the guest from the low sites in many directions, ran elastic bands between some of them, converged the saddles that mattered, and relaxed to both sides of each. The other methods were run only at the first site and r²SCAN's one or two highest tops, so they can miss their own highest. It's that atom's own barrier, with no field and no other defect. The charge is the whole cell's, and the barrier has no correction for its images. The film's strain energy is that of its atoms as they stand, with the guest taken away, over the untouched film. Its lasting change compares the last site with the first, each emptied and relaxed. Two of the film's atoms count as bonded up to 0.33 Å over their covalent radii's sum, unless both are Si, Ge, B or P and they share two or more N, O or C neighbours. A bond is listed as broken or made only if their distance also changes by over 0.5 Å, and a metal's contacts with metals, Si or Ge aren't listed.", "this_charge's_mean_energy_over_the_stablest_at_mid-gap_eV": {"r²SCAN": 0.13, "HSE06": 0.0}, "methods_spread_percent_of_r²SCAN's": 10, "methods_agree_on_the_cells'_order": true, "rates": {"about": "log₁₀ of the rate a second of such a move, from each method's mean barrier, with an assumed prefactor of 10¹³ a second, no field, and the film and the charge unchanged. An error of 0.2 eV is 1.5 powers of ten at 400 °C.", "100 °C": {"r²SCAN": -53.4, "r²SCAN+rVV10": -53.2, "PBEsol": -47.8, "HSE06": -54.0, "DD-PBE0": -54.5, "r²SCAN's_slowest_and_fastest_cells": [-59.2, -47.8]}, "400 °C": {"r²SCAN": -23.8, "r²SCAN+rVV10": -23.7, "PBEsol": -20.7, "HSE06": -24.1, "DD-PBE0": -24.4, "r²SCAN's_slowest_and_fastest_cells": [-27.0, -20.7]}}, "by_cell": {"cell 1": {"search": "1034 pulls (24 of them drawing together atoms of the film that had lost a bond) and 17 bands met 140 sites and 2 converged saddles, in 35,255 force calls.", "no_value": "It found no chain from the lowest site."}, "cell 3": {"search": "6 paths that a learned potential proposed, 473 pulls (165 of them drawing together atoms of the film that had lost a bond) and 18 bands met 268 sites and 52 converged saddles, in 31,860 force calls, of which the last 8,147 gained little or nothing.", "r²SCAN": {"lowest_site": {"film's_bonds_changed": {"broken": {"B–N": 7}, "made": {"B–N": 7, "B–B": 1}}, "neighbours_Å": "N 1.98, N 2.03, N 2.11, B 2.25, N 2.27, N 2.76", "guest's_Bader_charge_e": 2.2, "cell's_moment_μB": 0, "highest_filled_level": {"over_the_film's_valence_edge_eV": -0.43, "share_on_the_guest": 0.29}, "lowest_empty_level": {"over_the_film's_valence_edge_eV": 1.49, "share_on_the_guest": 0.42}, "film's_strain_energy_eV": 1.9}, "highest_top": {"distance_from_the_lowest_site_Å": 8.7, "film's_bonds_changed_since_then": {"broken": {"B–N": 2}, "made": {"B–N": 4}}, "neighbours_Å": "N 2.17, B 2.20, N 2.35, N 2.74", "guest's_Bader_charge_e": 1.38, "cell's_moment_μB": 0.0, "guest's_Hirshfeld_moment_μB": 0.08, "lowest_empty_level": {"over_the_film's_valence_edge_eV": 0.62, "share_on_the_guest": 0.67}, "film's_strain_energy_eV": -0.22}, "hops": [{"top_eV": 3.27, "neighbours_at_the_top_Å": "N 2.06, N 2.17, N 2.18, B 2.33, N 2.34, N 2.51, N 2.64, N 2.87", "next_site_eV": 2.21, "neighbours_there_Å": "N 1.94, N 2.09, N 2.12, B 2.21, N 2.33, N 2.47", "guest_moves_Å": 1.1, "film's_largest_move_Å": 1.8, "lesser_sites_passed": 4}, {"top_eV": 4.13, "neighbours_at_the_top_Å": "N 1.88, N 2.21, N 2.36, B 2.42, N 2.44, B 2.49, N 2.70", "next_site_eV": 2.27, "neighbours_there_Å": "N 1.99, B 2.24, N 2.26, N 2.29, N 2.38, N 2.38, N 2.40, B 2.46, N 2.56", "guest_moves_Å": 3.9, "film's_largest_move_Å": 1.4, "lesser_sites_passed": 3}, {"top_eV": 3.7, "next_site_eV": 2.1, "neighbours_there_Å": "N 1.96, N 2.02, N 2.17, B 2.19, N 2.32, N 2.57, N 2.72", "guest_moves_Å": 0.9, "film's_largest_move_Å": 1.4, "lesser_sites_passed": 3}, {"top_eV": 3.82, "neighbours_at_the_top_Å": "N 2.05, N 2.15, B 2.24, N 2.29, N 2.38, N 2.52, N 2.53", "next_site_eV": 3.06, "neighbours_there_Å": "N 2.10, N 2.13, N 2.16, N 2.18, B 2.30, N 2.33", "guest_moves_Å": 0.9, "film's_largest_move_Å": 1.5}, {"top_eV": 4.23, "neighbours_at_the_top_Å": "B 2.14, N 2.15, N 2.16, N 2.17, N 2.18, N 2.41, N 2.58, N 2.85", "next_site_eV": 3.34, "neighbours_there_Å": "N 2.04, N 2.19, N 2.20, N 2.21, N 2.69", "guest_moves_Å": 1.6, "film's_largest_move_Å": 1.6, "lesser_sites_passed": 2}, {"top_eV": 5.34, "neighbours_at_the_top_Å": "N 2.17, B 2.20, N 2.35, N 2.74", "next_site_eV": 2.15, "neighbours_there_Å": "N 1.91, B 2.14, N 2.24, B 2.32, N 2.35, N 2.36", "guest_moves_Å": 5.1, "film's_largest_move_Å": 1.9, "lesser_sites_passed": 5}], "film's_bonds_changed_at_the_end": {"broken": {"B–N": 4, "B–B": 1}, "made": {"B–N": 5}}, "lasting_change_in_the_film_eV": -2.21}}}, "doubts": ["Some of these results are doubtful; see the notes after them."], "notes_on_the_results": {"doubts": ["The means are over only 2 of the cells, and so may be too low."]}, "run_times": ["further relaxations at one charge, in r²SCAN at the searches' cutoff, in our DFT code, 3 runs (133 atoms): 74 to 85 s each on one H100.", "a stretch of the search for hops, in r²SCAN at the searches' cutoff, in our DFT code, 7 runs (133 atoms): 339 to 3,155 s each on one H100.", "searches for saddles and their ends with a learned potential, and not DFT, 6 runs (133 atoms): 376 to 696 s each on one shared H100.", "saddles from proposed paths, in r²SCAN at the searches' cutoff, in our DFT code, 2 runs (133 atoms): 248 to 622 s each on one H100.", "bands that could complete a lower chain, in r²SCAN at the searches' cutoff, in our DFT code, 3 runs (133 atoms): 54 to 80 s each on one H100.", "single points in r²SCAN, with the search for lower states, in our DFT code, 8 runs (132 to 133 atoms): 139 to 1,093 s each on 8 vCPUs (AMD EPYC 9755).", "single points in r²SCAN, then r²SCAN+rVV10, then PBEsol, with the search for lower states, in our DFT code, 4 runs (133 atoms): 184 to 742 s each on 8 vCPUs (AMD EPYC 9755).", "single points in HSE06, then DD-PBE0, with the search for lower states, in our DFT code, 4 runs (133 atoms): 32 to 48 s each on one H100.", "relaxations of the film with the guest taken out, in r²SCAN at the searches' cutoff, in our DFT code, 2 runs (132 atoms): 462 to 491 s each on 4 vCPUs (AMD EPYC 9755)."]}